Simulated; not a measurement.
{"formula": "Ca4Pd3Ag2", "space_group": "C2/m", "property": "relaxed structure and formation energy", "method": {"name": "r²SCAN", "program": "dft", "known_error": "On alloys and other crystals with few anions or none in our tests, it missed measured formation enthalpies by 0.05 eV per atom and volumes by 1.5% on average. Its competing phases and elements may have used any of our builds. Put on one zero, their energies agreed within 0.13 meV per atom in nine of ten, but about one magnetic run in fifty ended in another state."}, "notes": ["A learned potential took the relaxation's first steps, and DFT finished it. No distortion of lower symmetry was looked for, except any that an order of spins or orbitals brings, so the crystal may be unstable against one.", "The hull is built from a list of measured and predicted phases of these elements, in the same method. Most of those were relaxed by a learned potential and then loosely by DFT, which in a few left the potential's cell as it was.", "In our tests the cohesive energies of 22 transition metals missed by 0.4 eV per atom on average, and a compound carries its elements' errors in proportion.", "The states at the Fermi level are averaged over about 0.1 eV.", "A label such as Ca1 counts that element's sites, in the structure's order.", "The formation energy is relative to fcc Ca, fcc Pd (ferromagnetic in r²SCAN, unlike the real metal; the moments lower that metal by about 10 meV per Pd atom) and fcc Ag.", "Our list of phases has no other structure of this formula, so none was compared."], "values": {"formation_energy_eV_per_atom": -0.475, "energy_above_hull_meV_per_atom": 89, "cohesive_energy_eV_per_atom": 3.41, "band_gap_eV": 0.0, "states_at_fermi_level_per_eV_per_atom": 0.4, "unenhanced_sommerfeld_coefficient_mJ_per_K2_per_mol_of_atoms": 0.94, "density_g_per_cm3": 5.62, "volume_Å3_per_atom": 22.84, "magnetic_order": "none", "dimensions_of_bonding": 3, "is_polar": false, "nearest_neighbours_Å": {"Pd–Pd": 2.68, "Pd–Ag": 2.83, "Ca–Pd": 2.91}, "neighbours": {"Ca1": "6 Pd at 2.92 to 3.38 Å, 4 Ag (2 at 3.11, 1 at 3.16 and 1 at 3.31 Å) and 3 Ca (1 at 3.39 and 2 at 3.67 Å)", "Ca2": "4 Pd (1 at 2.91, 2 at 2.98 and 1 at 3.59 Å), 3 Ag (2 at 3.14 and 1 at 3.39 Å) and 5 Ca (2 at 3.49, 1 at 3.60 and 2 at 3.67 Å)", "Pd1": "8 Ca (2 at 2.92, 4 at 2.98 and 2 at 3.59 Å)", "Pd2": "1 Pd at 2.68 Å, 3 Ag (2 at 2.83 and 1 at 2.88 Å) and 6 Ca at 2.91 to 3.38 Å", "Ag": "3 Pd (2 at 2.83 and 1 at 2.88 Å) and 7 Ca at 3.11 to 3.39 Å"}, "lowest_mixture_of_other_formulas": [{"formula": "Ca2Pd2Ag", "space_group": "Immm", "share_of_atoms": 0.556, "formation_energy_eV_per_atom": -0.609, "structure_is_from": "the Materials Project"}, {"formula": "Ca2PdAg", "space_group": "P2_1/m", "share_of_atoms": 0.444, "formation_energy_eV_per_atom": -0.508, "structure_is_from": "Alexandria"}], "energy_above_that_mixture_meV_per_atom": 89}, "structure": {"cell": {"a": 10.159, "b": 4.756, "c": 8.63, "beta": 99.61}, "sites": [["Ca", "4i", 0.0782, 0, 0.3413], ["Ca", "4i", 0.3579, 0, 0.0995], ["Pd", "2a", 0, 0, 0], ["Pd", "4i", 0.3695, 0, 0.4391], ["Ag", "4i", 0.2369, 0, 0.7092]], "relaxed_in": "r²SCAN", "before_relaxation": {"source": "a calculated one from the Alexandria database", "space_group": "C2/m", "cell": {"a": 10.155, "b": 4.791, "c": 8.741, "beta": 100.11}, "sites": [["Ca", "4i", 0.076, 0, 0.3431], ["Ca", "4i", 0.3583, 0, 0.1002], ["Pd", "2a", 0, 0, 0], ["Pd", "4i", 0.3683, 0, 0.437], ["Ag", "4i", 0.2428, 0, 0.7159]]}}, "notes_on_the_results": {"notes": ["No lower state came from starting with parallel spins."]}, "run_times": {"relaxation_and_ground_state": ["The learned potential PET-MAD, first guess at the structure, which DFT may not use (9 atoms): 10 s on 4 vCPUs (AMD EPYC).", "r²SCAN single point, 2 runs (9 atoms): 13 s (160 k-points, light settings) and 15 s (50 k-points, spin-polarised) on 4 vCPUs (AMD EPYC).", "r²SCAN single point, 3 runs (9 atoms): from 7 s (160 k-points, spin-polarised, light settings) to 9 s (450 k-points) on 16 vCPUs (AMD EPYC), summing to 25 s.", "r²SCAN relaxation (9 atoms, 200 k-points, 5 steps): 14 s on 16 vCPUs (AMD EPYC).", "r²SCAN single point with band energies (9 atoms, 240 k-points, bands at 314 k-points): 16 s on 16 vCPUs (AMD EPYC).", "Together these used 17 vCPU-minutes."]}}